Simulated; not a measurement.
{"title": "HF breaking the Ge–Ge back bond of (*Ge)₂GeF₂, on Si₀.₅Ge₀.₅(100)-(2×1), with one H on each dimer atom (after 1 HF)", "sort": "cleavage of a back bond", "process": "chemical etching, by neutral molecules or atoms in a vacuum, with no ions, light or solvent", "equation": "(*Ge)₂GeF₂ + HF(g) → (*Ge)GeF₃ + *GeH", "notation": "A star marks an atom that is bound to the rest of the solid, a dot a dangling bond, and (g) one molecule or atom in the gas.", "surface": "Si₀.₅Ge₀.₅(100)-(2×1), with one H on each dimer atom. On the reacting Ge atom, F took the place of H. The surface had already been through (*Ge)₂(*SiH)GeF + HF(g) → (*Ge)₂GeF₂ + *SiH₂. Each earlier step gave the lowest such product that a search found, whatever its barrier.", "molecules": ["HF, hydrogen fluoride"], "series": [{"series": "A molecule breaks one of a surface atom's bonds (the etchant: HF; the surface: Si₀.₅Ge₀.₅(100)-(2×1), with one H on each dimer atom; the site: 1; the bond: to *Ge (a back bond); the atom's end groups: F₂; the atom's bonds to the solid: 2; the earlier steps: 1 × HF)", "what_changes": "the proton's relay", "here": "none"}, {"series": "A molecule breaks one of a surface atom's bonds (the etchant: HF; the proton's relay: none; the atom's end groups: F₂; the atom's bonds to the solid: 2; the earlier steps: 1 × HF; the kind of bond: one to the solid)", "what_changes": "the surface and its site, and where an atom has unlike bonds the one that breaks", "here": "Si₀.₅Ge₀.₅(100)-(2×1), with one H on each dimer atom; site 1; (*Ge)₂GeF₂; bond to *Ge (a back bond)"}, {"series": "A molecule breaks one of a surface atom's bonds (the etchant: HF; the proton's relay: none; the surface: Si₀.₅Ge₀.₅(100)-(2×1), with one H on each dimer atom; the site: 1; the atom's end groups at first: F; the kind of bond: one to the solid; the earlier steps' gas: HF)", "what_changes": "the number of earlier steps on that atom, and where an atom has unlike bonds the one that breaks", "here": "1, (*Ge)₂GeF₂, bond to *Ge (a back bond)"}], "method": {"slab": "The slab was cut from the bulk crystal, with 7 atomic layers and an H-capped back. The lowest 2 layers and their H are held. For this record DFT relaxed all but the 32 held atoms of the slab's 82 (Ge₂₈Si₂₈H₂₄F₂), in a periodic cell of 11.07 by 11.07 Å at 90° (1.22 nm²) that is 25 Å high.", "dft": "Plane-wave PAW DFT, with a cutoff of 570 eV (around which the plane waves fade out), a 2×2 mesh of k-points shifted from Γ by 0.5 and 0.5 of a step, Gaussian smearing of 0.01 eV and a dipole correction. Each gas is one molecule in a box, at the same cutoff. Structures were converged on r²SCAN+rVV10's own forces, to 0.03 eV/Å unless a doubt says otherwise, by our optimiser, in which a learned potential only chooses the next point. Each energy is then a single point with a search for lower electronic states, magnetic ones included. The values in HSE06-D3(BJ), rev-vdW-DF2, RPBE and ωB97M-V are such single points on r²SCAN+rVV10's structures, and not those methods' own minima or saddles. RPBE has no dispersion term, so can put a state that dispersion binds, as it does a large adsorbed molecule, far too high.", "search": "Paths were searched with the potential PET-MAD (PET-MAD-S 1.6, learned from r²SCAN without spin), with D3(BJ) added. From 2 choices of reacting atoms it relaxed 96 poses with the bonds half made, tried to climb from 2 of them to saddles, and drove the bonds from 10 other starts, and found 11 paths, repeats included. 2 of the lowest paths were then tried in DFT. The record gives one that runs downhill from the gas if there is one, and otherwise the lowest, preferring those without side reactions. Each saddle has a negative curvature in DFT, and was followed down on both sides. A lower path, or another reaction altogether, may exist. Any barrier between the gas and the path's start wasn't searched for in DFT. Beside those counts, a second search from 22 new starts, with another learned potential, offered DFT one further path. The path that is given came from it. The lowest product was also sought by a second search, from new starts.", "clusters": "A value “on a cluster” is the slab's in ωB97M-V, plus the named method's less ωB97M-V's on H13F3Ge3Si3, which is cut from each structure around the reacting atoms, with H on its 11 cut bonds. A gas is its own cluster. Those runs are the DFT code's, all-electron and scalar-relativistic, with the functionals in x2c-TZVPPall with added diffuse functions, and with no counterpoise correction. CCSD(T) is on restricted Hartree–Fock orbitals, with a frozen core and frozen natural orbitals, in x2c-TZVPPall, and MP2 adds the step to x2c-QZVPPall with diffuse functions, without extrapolating. Whatever the cluster leaves out, such as most of a molecule's binding by dispersion, stays the hybrid's. As a test of the cut, the change from r²SCAN+rVV10 to ωB97M-V in the barrier differs by 0.01 eV between cluster and slab, or 1% of that value.", "zero_point_terms": "They are harmonic, from the vibrations of 11 atoms at and around the reacting bonds, with all the others held.", "warnings": "The optimiser's points go through the program's interface for dynamics, which can warn of a trajectory's energy whenever the search jumps to an unrelated structure. A real change of electronic state at a given structure shows against its single point, and is then listed as a doubt."}, "known_errors": ["Where 17 saddles from the same search were set against experiments, mostly for small molecules on silicon and metals, r²SCAN+rVV10's energy from the gas was off by 0.38 eV on average (70% of their mean size), and too low in 16. Against seven measured activation energies of eliminations from silanes, halodisilanes and germanes in the gas, r²SCAN+rVV10 with zero-point terms was off by 0.18 eV on average (8%), and missed our mark on the changes between like reactions (0.28 eV off, or about 100% of their mean size). On those molecules ωB97M-V (7%) and CCSD(T) (5%) met our marks. The highest step of one atom's removal didn't predict the measured activation energies of eight whole etches of Si and SiO₂, and missed our mark. Three of those, all by halogens or their atoms, had a stage for which no path to a stable product was found, and the other five were off by 0.8 eV on average (about 80%).", "In a random 44 steps with a whole barrier, a harder search from another seed moved that by a mean 0.04 eV (3%), and lowered no highest saddle by over 0.05 eV, but in two it found only a barrier 0.3 or 0.5 eV (5 or 48%) higher. Of eight with a partial or stray path, it lowered one by 1.05 eV (75% of those barriers' mean). Of 11 with no barrier, it gave a saddle in one. ", "Energies are electronic ones, extrapolated to no smearing, with no zero-point, thermal or entropy terms and no spin–orbit coupling. They hold for this slab and coverage, and the slab's size wasn't varied for this case.", "A surface that earlier steps prepared may not be in its lowest form. "], "doubts": ["The alloy is one random arrangement, with each layer half Ge and every dimer Si–Ge, whereas Ge gathers at a real face."], "reacting_bonds": {"mechanism_searched": "The reacting Ge atom gains F, and the Ge atom from which it parts gains H.", "site_and_mechanism": "directly", "bonds_to_form": ["Ge52–F83", "Ge45–H84"], "bonds_to_break": ["F83–H84", "Ge52–Ge45"]}, "outcome": "One saddle was found on the path.", "values": [{"quantity": "barrier", "definition": "The energy of the saddle less that of the adsorbed complex. The path itself starts 0.30 eV above the latter, and no barrier between those two was calculated.", "eV": {"r²SCAN+rVV10": 1.84, "CCSD(T) on a cluster": 2.26, "HSE06-D3(BJ)": 2.02, "rev-vdW-DF2": 1.78, "RPBE": 1.8, "ωB97M-V": 2.13}, "agreement": "The slab's 4 methods with dispersion span 0.35 eV, or 19% of r²SCAN+rVV10's value.", "zero_point_term_to_add_eV": {"r²SCAN+rVV10": -0.15}}, {"quantity": "saddle's energy from the gas", "definition": "The energy of the saddle less that of the reactants apart. It's negative where the saddle lies below the gas's level.", "eV": {"r²SCAN+rVV10": 1.36, "CCSD(T) on a cluster": 1.84, "HSE06-D3(BJ)": 1.63, "rev-vdW-DF2": 1.36, "RPBE": 1.66, "ωB97M-V": 1.69}, "agreement": "The slab's 4 methods with dispersion agree on the sign, and span 0.33 eV, or 24% of r²SCAN+rVV10's value. RPBE, without dispersion, has the same sign as r²SCAN+rVV10.", "zero_point_term_to_add_eV": {"r²SCAN+rVV10": -0.07}}, {"quantity": "reverse barrier", "definition": "The energy of the saddle less that of the path's end.", "eV": {"r²SCAN+rVV10": 1.52, "CCSD(T) on a cluster": 1.89, "HSE06-D3(BJ)": 1.58, "rev-vdW-DF2": 1.39, "RPBE": 1.41, "ωB97M-V": 1.82}, "agreement": "The slab's 4 methods with dispersion span 0.43 eV, or 28% of r²SCAN+rVV10's value.", "zero_point_term_to_add_eV": {"r²SCAN+rVV10": -0.08}}, {"quantity": "adsorption energy", "definition": "The energy of the adsorbed complex less that of the reactants apart. It's negative where the gas binds, before it reacts. Only places near the reacting sites were searched.", "eV": {"r²SCAN+rVV10": -0.47, "CCSD(T) on a cluster": -0.42, "HSE06-D3(BJ)": -0.4, "rev-vdW-DF2": -0.42, "RPBE": -0.14, "ωB97M-V": -0.44}, "agreement": "The slab's 4 methods with dispersion agree on the sign, and span 0.07 eV, or 15% of r²SCAN+rVV10's value. RPBE, without dispersion, has the same sign as r²SCAN+rVV10.", "zero_point_term_to_add_eV": {"r²SCAN+rVV10": 0.08}}, {"quantity": "reaction energy", "definition": "The energy of the path's end less that of the reactants apart. It's negative where the step releases energy. The product is the minimum in which this path ends, and may not be the lowest.", "eV": {"r²SCAN+rVV10": -0.16, "CCSD(T) on a cluster": -0.04, "HSE06-D3(BJ)": 0.05, "rev-vdW-DF2": -0.03, "RPBE": 0.24, "ωB97M-V": -0.13}, "agreement": "The slab's 4 methods with dispersion disagree on the sign, and span 0.21 eV, or 131% of r²SCAN+rVV10's value. RPBE, without dispersion, has the opposite sign to r²SCAN+rVV10.", "zero_point_term_to_add_eV": {"r²SCAN+rVV10": 0.01}}], "rate_constants": {"about": "log₁₀ of rates in s⁻¹ over one saddle at one site, by harmonic transition-state theory. Each takes its method's energies, and r²SCAN+rVV10's quantum vibrations of the atoms that the zero-point terms cover, with those under 50 cm⁻¹ raised to that. The spread is that of the methods with dispersion. It isn't the whole error, since tunnelling, other paths, anharmonic motion and the other atoms' entropy are left out. None is given where a barrier is too low for the theory, or from a molecule that the method binds by under 3kT. They haven't been checked against measurements, and aren't rates of growth or etching.", "tables": [{"of": "From the gas over the saddle. It's for a free site and an ideal gas at 1 Torr, and holds while adsorbed molecules mostly desorb again. None is given where they would mostly fill the site.", "rates": [{"celsius": 25, "log10_per_second": {"r²SCAN+rVV10": -18.5, "CCSD(T) on a cluster": -26.6, "HSE06-D3(BJ)": -23.0, "rev-vdW-DF2": -18.5, "RPBE": -23.5, "ωB97M-V": -24.0}, "spread_in_decades": 8.1}, {"celsius": 250, "log10_per_second": {"r²SCAN+rVV10": -9.3, "CCSD(T) on a cluster": -13.9, "HSE06-D3(BJ)": -11.8, "rev-vdW-DF2": -9.2, "RPBE": -12.1, "ωB97M-V": -12.4}, "spread_in_decades": 4.7}, {"celsius": 600, "log10_per_second": {"r²SCAN+rVV10": -4.2, "CCSD(T) on a cluster": -7.0, "HSE06-D3(BJ)": -5.7, "rev-vdW-DF2": -4.2, "RPBE": -5.9, "ωB97M-V": -6.1}, "spread_in_decades": 2.8}]}, {"of": "From the adsorbed complex over the saddle. The molecule can desorb instead, so this doesn't rank gases by how readily they react.", "rates": [{"celsius": 25, "log10_per_second": {"r²SCAN+rVV10": -16.0, "CCSD(T) on a cluster": -23.2, "HSE06-D3(BJ)": -19.2, "rev-vdW-DF2": -15.0, "RPBE": null, "ωB97M-V": -21.0}, "spread_in_decades": 8.2}, {"celsius": 250, "log10_per_second": {"r²SCAN+rVV10": -3.7, "CCSD(T) on a cluster": -7.8, "HSE06-D3(BJ)": -5.6, "rev-vdW-DF2": -3.2, "RPBE": null, "ωB97M-V": -6.6}, "spread_in_decades": 4.6}, {"celsius": 600, "log10_per_second": {"r²SCAN+rVV10": 2.8, "CCSD(T) on a cluster": 0.4, "HSE06-D3(BJ)": 1.7, "rev-vdW-DF2": 3.2, "RPBE": null, "ωB97M-V": 1.1}, "spread_in_decades": 2.8}]}, {"of": "Backwards from the path's end over the saddle.", "rates": [{"celsius": 25, "log10_per_second": {"r²SCAN+rVV10": -11.8, "CCSD(T) on a cluster": -17.9, "HSE06-D3(BJ)": -12.8, "rev-vdW-DF2": -9.6, "RPBE": -9.9, "ωB97M-V": -16.8}, "spread_in_decades": 8.3}, {"celsius": 250, "log10_per_second": {"r²SCAN+rVV10": -1.2, "CCSD(T) on a cluster": -4.6, "HSE06-D3(BJ)": -1.7, "rev-vdW-DF2": 0.1, "RPBE": -0.1, "ωB97M-V": -4.0}, "spread_in_decades": 4.7}, {"celsius": 600, "log10_per_second": {"r²SCAN+rVV10": 4.5, "CCSD(T) on a cluster": 2.4, "HSE06-D3(BJ)": 4.2, "rev-vdW-DF2": 5.3, "RPBE": 5.2, "ωB97M-V": 2.8}, "spread_in_decades": 2.9}]}]}, "notes": ["A separate search over sites and conformers found no product of this equation alone that lies more than 0.05 eV below this path's."], "states": {"about": "All of these are r²SCAN+rVV10's, unless a key names another method. An atom's number is its place in the cell, and a bonded neighbour is any atom within about 1.3 times the sum of the covalent radii, which at a saddle can be a mere contact. Energies count from the surface before the step, with any arriving gas far away. An imaginary wavenumber is from DFT's curvature along a direction that the optimiser's model gave, so its size is a lower limit. Stiff vibrations are the harmonic ones above 1300 cm⁻¹, of the atoms around the reacting bonds alone. Bader's charges are left out where their basins were doubtful, and on a slab with covalent bonds between like atoms, where their signs can mislead. Löwdin's are on another scale, and are too positive by the electrons that their orbitals miss, as their mean shows. A slab's gap and edges are those of the whole thin slab at its k-points, surface states and underside included, so they aren't the material's own. Those points omit Γ, so they can overstate even the slab's gap, and serve only to compare states. Where a molecule has no bound empty level, its LUMO is a state of its box. The dipole is the whole cell's, and is positive where its positive end is on top.", "in_order": [{"state": "the surface before the step", "is": "a minimum", "lengths_Å": {"Ge52–Ge45": 2.43}, "stiff_vibrations_per_cm": [2179], "bonded_neighbours_Å": {"Ge45": "Si53 2.39, Si37 2.40, Si40 2.43, Ge52 2.43", "Ge52": "F81 1.74, F80 1.76, Ge44 2.43, Ge45 2.43"}, "loewdin_charges_e": {"Ge45": -0.13, "Ge52": 1.05, "mean of all atoms": 0.03}, "gap_eV": {"r²SCAN+rVV10": 1.71, "HSE06-D3(BJ)": 2.11}, "band_edges_from_the_vacuum_eV": {"r²SCAN+rVV10": {"highest_filled": -5.42, "lowest_empty": -3.71}, "HSE06-D3(BJ)": {"highest_filled": -5.65, "lowest_empty": -3.54}}, "dipole_e_Å": -0.25}, {"state": "the arriving gas", "is": "a molecule of HF", "lengths_Å": {"F83–H84": 0.92}, "stiff_vibrations_per_cm": [4095], "bonded_neighbours_Å": {"F83": "H84 0.92", "H84": "F83 0.92"}, "loewdin_charges_e": {"F83": -0.46, "H84": 0.53, "mean of all atoms": 0.04}, "homo_lumo_gap_eV": {"r²SCAN+rVV10": 9.73, "HSE06-D3(BJ)": 10.74}}, {"state": "the adsorbed complex", "is": "a minimum off the path, the lowest that was found with the gas whole, which may lie at another site", "energy_eV": -0.47, "lengths_Å": {"F83–H84": 0.94, "H84–F81": 1.61, "F83–F81": 2.54}, "stiff_vibrations_per_cm": [2179, 3607], "bonded_neighbours_Å": {"F81": "Ge52 1.78", "F83": "H84 0.94", "H84": "F83 0.94"}, "loewdin_charges_e": {"F81": -0.46, "F83": -0.48, "H84": 0.48, "mean of all atoms": 0.03}, "gap_eV": {"r²SCAN+rVV10": 1.71, "HSE06-D3(BJ)": 2.11}, "dipole_e_Å": -0.32}, {"state": "the path's start", "is": "a minimum", "energy_eV": -0.17, "lengths_Å": {"Ge52–F83": 3.42, "Ge45–H84": 3.3, "F83–H84": 0.93, "Ge52–Ge45": 2.44}}, {"state": "the saddle", "is": "a saddle", "energy_eV": 1.36, "lengths_Å": {"Ge52–F83": 1.95, "Ge45–H84": 1.83, "F83–H84": 1.15, "Ge52–Ge45": 3.11}, "angles_deg": {"H84–F83–Ge52": 82, "Ge45–Ge52–F83": 67, "F83–H84–Ge45": 169, "Ge52–Ge45–H84": 42}, "imaginary_wavenumber_per_cm": 728, "stiff_vibrations_per_cm": [2167], "bonded_neighbours_Å": {"Ge45": "H84 1.83, Si37 2.40, Si53 2.42, Si40 2.43", "Ge52": "F80 1.74, F81 1.74, F83 1.95, Ge44 2.45", "F83": "H84 1.15, Ge52 1.95", "H84": "F83 1.15, Ge45 1.83"}, "loewdin_charges_e": {"Ge45": -0.25, "Ge52": 1.26, "F83": -0.39, "H84": 0.29, "mean of all atoms": 0.03}, "gap_eV": {"r²SCAN+rVV10": 1.4, "HSE06-D3(BJ)": 1.8}, "dipole_e_Å": -0.35}, {"state": "the path's end", "is": "a minimum", "energy_eV": -0.16, "lengths_Å": {"Ge52–F83": 1.75, "Ge45–H84": 1.54, "F83–H84": 2.45, "Ge52–Ge45": 3.66}, "stiff_vibrations_per_cm": [2024, 2181], "bonded_neighbours_Å": {"Ge45": "H84 1.54, Si53 2.38, Si37 2.38, Si40 2.43", "Ge52": "F81 1.73, F80 1.74, F83 1.75, Ge44 2.44", "F83": "Ge52 1.75", "H84": "Ge45 1.54"}, "loewdin_charges_e": {"Ge45": 0.04, "Ge52": 1.43, "F83": -0.49, "H84": -0.07, "mean of all atoms": 0.03}, "gap_eV": {"r²SCAN+rVV10": 1.82, "HSE06-D3(BJ)": 2.22}, "dipole_e_Å": -0.39}]}, "structures": {"about": "Positions in Å of the reacting groups and the atoms that hold them, with the vacuum along +z. The minima and saddles are r²SCAN+rVV10's. The slab is periodic in its plane, so two bonded atoms may be printed a cell apart.", "the path's start": "Si37 8.24 5.51 12.41; Si40 11.15 2.76 12.56; Ge44 6.78 1.35 13.89; Ge45 9.71 4.26 13.84; Ge52 8.41 2.65 15.13; Si53 10.51 6.11 15.13; F80 9.51 1.37 15.60; F81 7.98 3.24 16.71; F83 11.44 3.21 16.61; H84 11.13 4.06 16.81", "the saddle": "Si37 8.25 5.49 12.45; Si40 11.12 2.77 12.59; Ge44 6.72 1.28 13.81; Ge45 9.63 4.17 13.91; Ge52 7.93 2.28 15.70; Si53 10.56 6.08 15.07; F80 9.13 1.12 16.18; F81 6.77 2.21 17.00; F83 8.81 3.70 16.72; H84 9.22 3.97 15.68", "the path's end": "Si37 8.25 5.59 12.35; Si40 11.10 2.75 12.58; Ge44 6.77 1.25 13.90; Ge45 9.66 4.30 13.78; Ge52 8.18 1.67 15.85; Si53 10.50 6.05 15.15; F80 8.18 0.13 16.66; F81 7.75 2.77 17.11; F83 9.91 1.88 15.73; H84 8.56 3.56 14.57"}, "run_times": ["r²SCAN+rVV10 relaxation, with the learned potential PET-MAD choosing the steps, 11 runs (80 to 84 atoms): 43 to 205 s each on 16 vCPUs (AMD EPYC, Intel Xeon).", "r²SCAN+rVV10 single point, with a search for lower electronic states, 14 runs (80 to 84 atoms): 87 to 147 s each on 16 vCPUs (AMD EPYC, Intel Xeon).", "search for the lowest product with the learned potential PET-MAD and D3(BJ), 2 runs (82 to 84 atoms): 125 to 320 s each on 16 vCPUs (AMD EPYC, Intel Xeon).", "r²SCAN+rVV10 relaxation of a molecule in the DFT code, with the learned potential PET-MAD choosing the steps (2 atoms): 11 s on 8 vCPUs (AMD EPYC).", "r²SCAN+rVV10 single point of a molecule in the DFT code, with a search for lower electronic states (2 atoms): 17 s on 8 vCPUs (AMD EPYC).", "relaxations with the learned potential PET-MAD and D3(BJ) (82 atoms): 102 s on 8 vCPUs (Intel Xeon).", "search for the step's paths with the learned potential PET-MAD and D3(BJ) (84 atoms): 1,016 s on 16 vCPUs (AMD EPYC).", "starts for a second search with the learned potential PET-MAD and D3(BJ) (84 atoms): 204 s on 8 vCPUs (AMD EPYC).", "searches for saddles and their ends with a learned potential, and not DFT (84 atoms): 38 s on one shared H100.", "single points on a second search's paths with the learned potential PET-MAD and D3(BJ) (84 atoms): 25 s on 4 vCPUs (AMD EPYC).", "r²SCAN+rVV10 search for saddles and their ends in the DFT code, with the learned potential PET-MAD choosing the steps (84 atoms): 670 s on 16 vCPUs (AMD EPYC).", "first guesses at the step's saddles with the learned potential PET-MAD and D3(BJ) (84 atoms): 298 s on 16 vCPUs (AMD EPYC).", "relaxations with a learned potential, and not DFT (84 atoms): 46 s on one shared H100.", "checks of the proposed structures with the learned potential PET-MAD and D3(BJ) (84 atoms): 17 s on 8 vCPUs (AMD EPYC).", "rev-vdW-DF2 single point of a molecule in the DFT code, with a search for lower electronic states (2 atoms): 9 s on 8 vCPUs (AMD EPYC).", "RPBE single point of a molecule in the DFT code, with a search for lower electronic states (2 atoms): 6 s on 8 vCPUs (AMD EPYC).", "HSE06-D3(BJ) single point of a molecule in the DFT code, with a search for lower electronic states (2 atoms): 12 s on 8 vCPUs (AMD EPYC).", "ωB97M-V single point of a molecule in the DFT code, with a search for lower electronic states (2 atoms): 30 s on 8 vCPUs (AMD EPYC).", "rev-vdW-DF2 single point, with a search for lower electronic states (82 atoms): 71 s on 16 vCPUs (AMD EPYC).", "RPBE single point, with a search for lower electronic states (82 atoms): 75 s on 16 vCPUs (AMD EPYC).", "HSE06-D3(BJ) single point, with a search for lower electronic states (82 atoms): 18 s on one H100.", "ωB97M-V single point, with a search for lower electronic states (82 atoms): 56 s on one H100.", "rev-vdW-DF2 single points on 3 structures in the DFT code, with a search for lower electronic states (84 atoms): 204 s on 16 vCPUs (AMD EPYC).", "RPBE single points on 3 structures in the DFT code, with a search for lower electronic states (84 atoms): 210 s on 16 vCPUs (AMD EPYC).", "HSE06-D3(BJ) single points on 3 structures in the DFT code, with a search for lower electronic states (84 atoms): 53 s on one H100.", "ωB97M-V single points on 3 structures in the DFT code, with a search for lower electronic states (84 atoms): 168 s on one H100.", "r²SCAN+rVV10 force constants by finite differences in the DFT code, 4 runs (82 to 84 atoms): 730 to 1,058 s each on 16 vCPUs (AMD EPYC, Intel Xeon).", "r²SCAN+rVV10 force constants by finite differences in the DFT code (2 atoms): 25 s on 8 vCPUs (AMD EPYC).", "single points of a molecule or a capped cluster in HSE06-D3(BJ), ωB97M-V, r²SCAN+rVV10, in a triple-zeta basis, in the DFT code, 5 runs (2 to 22 atoms): 3 to 47 s each on 8 vCPUs (AMD EPYC).", "CCSD(T) of a molecule or a capped cluster in a triple-zeta basis, with MP2 in a quadruple-zeta one, in the DFT code, 4 runs (20 to 22 atoms): 85 to 136 s each on 32 vCPUs (AMD EPYC).", "CCSD(T) of a molecule or a capped cluster in a triple-zeta basis, with MP2 in a quadruple-zeta one, in the DFT code (2 atoms): 4 s on 8 vCPUs (AMD EPYC)."]}